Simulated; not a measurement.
{"formula": "La8GaSn2", "space_group": "C2/m", "property": "relaxed structure and formation energy", "method": {"name": "r²SCAN", "program": "dft", "known_error": "On alloys and other crystals with few anions or none in our tests, it missed measured formation enthalpies by 0.05 eV per atom and volumes by 1.5% on average. Its competing phases and elements may have used any of our builds. Put on one zero, their energies agreed within 0.13 meV per atom in nine of ten, but about one magnetic run in fifty ended in another state."}, "notes": ["The values with spin–orbit coupling rest on a further run, with no atom moved and the spins started along c. All the others leave it out.", "The hull is built from a list of measured and predicted phases of these elements, in the same method. Most of those were relaxed by a learned potential and then loosely by DFT, which in a few left the potential's cell as it was.", "The states at the Fermi level are averaged over about 0.1 eV.", "A label such as La1 counts that element's sites, in the structure's order.", "The formation energy is relative to double hcp La, α-Ga and grey Sn.", "Our list of phases has no other structure of this formula, so none was compared.", "r²SCAN puts grey tin, the reference for Sn, about 0.1 eV per atom too far below white tin, the metal (against the real difference in Mehl et al., arXiv:2010.07168). So a metal's formation energy can be about 0.1 eV too high for each Sn atom, as our fit to measured intermetallics also finds, with a wide scatter. That changes its energy above the hull only where elemental Sn is a competing phase."], "caution": "Some of these results are doubtful; see the notes after them.", "structure": {"cell": {"a": 19.852, "b": 5.386, "c": 7.079, "beta": 108.22}, "sites": [["La", "4i", 0.0873, 0, 0.4626], ["La", "4i", 0.1548, 0, 0.9902], ["La", "4i", 0.2833, 0, 0.6953], ["La", "4i", 0.4968, 0, 0.2295], ["Ga", "2a", 0, 0, 0], ["Sn", "4i", 0.3291, 0, 0.2704]], "relaxed_in": "r²SCAN", "before_relaxation": {"source": "a calculated one from the Alexandria database", "space_group": "C2/m", "cell": {"a": 19.777, "b": 5.393, "c": 7.075, "beta": 107.88}, "sites": [["La", "4i", 0.0886, 0, 0.4644], ["La", "4i", 0.1547, 0, 0.9857], ["La", "4i", 0.2849, 0, 0.6954], ["La", "4i", 0.4946, 0, 0.2294], ["Ga", "2a", 0, 0, 0], ["Sn", "4i", 0.3271, 0, 0.2684]]}}, "values": {"formation_energy_eV_per_atom": -0.499, "energy_above_hull_meV_per_atom": 60, "cohesive_energy_eV_per_atom": 4.21, "band_gap_eV": 0.0, "states_at_fermi_level_per_eV_per_atom": 1.01, "unenhanced_sommerfeld_coefficient_mJ_per_K2_per_mol_of_atoms": 2.38, "density_g_per_cm3": 6.55, "volume_Å3_per_atom": 32.68, "magnetic_order": "ferromagnetic", "kind_of_order_is_decided_in_this_method": false, "net_moment_μB_per_formula_unit": 1.0, "formation_energy_with_spin_orbit_eV_per_atom": -0.499, "band_gap_with_spin_orbit_eV": 0.0, "states_at_fermi_level_with_spin_orbit_per_eV_per_atom": 1.0, "dimensions_of_bonding": 3, "is_polar": false, "nearest_neighbours_Å": {"La–Ga": 3.1, "La–Sn": 3.34}, "neighbours": {"La1": "1 Ga at 3.19 Å, 10 La at 3.37 to 4.13 Å and 2 Sn at 3.41 Å", "La2": "1 Ga at 3.10 Å, 3 Sn (2 at 3.34 and 1 at 3.41 Å) and 7 La at 3.47 to 3.98 Å", "La3": "4 Sn (1 at 3.40, 2 at 3.55 and 1 at 3.88 Å) and 9 La at 3.47 to 4.23 Å", "La4": "2 Ga at 3.16 Å, 9 La (3 at 3.29 to 3.37 and 6 at 3.79 to 4.23 Å) and 1 Sn at 3.43 Å [1 more Sn at 4.10 Å]", "Ga": "8 La (2 at 3.10, 4 at 3.16 and 2 at 3.19 Å)", "Sn": "10 La at 3.34 to 3.88 Å [1 more La at 4.10 Å]"}, "lowest_mixture_of_other_formulas": [{"formula": "La6GaSn2", "space_group": "P-62m", "share_of_atoms": 0.818, "formation_energy_eV_per_atom": -0.684, "structure_is_from": "Alexandria"}, {"formula": "La", "share_of_atoms": 0.182}], "energy_above_that_mixture_meV_per_atom": 60}, "notes_on_the_results": {"notes": ["DFT reaches this structure both by itself and after a learned potential has taken the relaxation's first steps. No distortion of lower symmetry was looked for, except any that an order of spins or orbitals brings, so the crystal may be unstable against one.", "The magnetic order is undecided, since the lowest states are too close to rank with confidence. DFT often gives a metal weak moments that the real one lacks, so this one's may not be real."]}, "run_times": {"relaxation_and_ground_state": ["The learned potential PET-MAD, first guess at the structure, which DFT may not use (11 atoms): 10 s on 4 vCPUs (Intel Xeon).", "r²SCAN single point, 3 runs (11 atoms): from 22 s (120 k-points, light settings) to 47 s (36 k-points, spin-polarised) on 4 vCPUs (AMD EPYC), summing to 1.8 min.", "r²SCAN single point, 19 runs: from 17 s (11 atoms, 280 k-points) to 1.7 min (22 atoms, 60 k-points, spin-polarised, light settings) on 16 vCPUs (AMD EPYC), summing to 12 min.", "r²SCAN relaxation, 2 runs (11 atoms, spin-polarised): 47 s (48 k-points, 5 steps) and 2.7 min (120 k-points, 10 steps) on 16 vCPUs (AMD EPYC).", "r²SCAN single point with band energies (11 atoms, 280 k-points, bands at 164 k-points, spin-polarised): 76 s on 16 vCPUs (AMD EPYC).", "r²SCAN single point with density of states (11 atoms, 48 k-points, 384-point k-mesh for the density of states, spin-polarised): 29 s on 16 vCPUs (AMD EPYC).", "r²SCAN+SOC single point with density of states (11 atoms, 48 k-points, 384-point k-mesh for the density of states): 2.5 min on 16 vCPUs (AMD EPYC).", "Together these used 5.3 vCPU-hours."]}}